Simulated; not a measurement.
{"material": "amorphous SiO₂/largely crystalline HfO₂ with an oxide layer of 75% Lu and 25% W", "family": "dipole layers between amorphous silica and largely crystalline hafnia", "design": {"dopant": "W", "codopant": "Lu", "share": 75}, "added_cations_1e14_per_cm2": {"Lu": 5.44, "W": 1.81}, "method": "Learned potentials made this structure. NEP89 quenched the two films, and PET-MAD relaxed them, and then, with every mass set to 25 u, melted the middle of the stack at 5000 K, held it at 3200 K for 4.5 ps, cooled it to 1400 K in 9 ps and then to 100 K, and relaxed it. r²SCAN at 500 eV (PAW, Γ point, dipole correction) then relaxed it for up to 12 steps, towards 0.12 eV/Å. Atoms tagged 0 stayed where the potentials put them, and those tagged 2 moved as one body. The undoped stacks' and crystalline oxides' values were calculated beforehand in the DFT code, with the same PAW files. A threshold shift is the vacuum step of a blank, which is the same stack with a layer of HfO₂, less this stack's.", "check_against_measurements": "This method missed its check: for six elements, differences between mean shifts were 0.32 V off, where 0.25 was allowed and predicting no change gives 0.44. That supports a large change's direction, and not its size. The other quantities are unchecked. No measured shift was compared for Lu. No measured shift was compared for W.", "limits": "There is no silicon channel, gate metal or fixed charge, and the layer was put at the interface by hand. The potentials have no explicit long-range electrostatics. PET-MAD's energies favour large dipoles more than r²SCAN's do, so it probably exaggerates differences between layers. The slab's free faces can set its gap. The melt's height is fixed by an assumed volume for each oxide, which the added thickness mostly repeats.", "note": "This is one small glass. Its step scatters from glass to glass by 0.6 to 1.2 V, depending on the layer, so only the mean of many is a prediction. A state's shares are as the DFT code divides it among the atoms, and another division would give other shares.", "zero_of_the_shifts": "The blank only adds HfO₂ to HfO₂, which should shift nothing, yet its vacuum step lies 0.26 ± 0.05 V from that of the stack with no layer, for an unknown cause. So the zero of these shifts is unsure by about that much, and those from the blank were mostly more negative than the measured ones. This layer's mean shift is negative from the blank and positive from the stack with no layer, so the calculation doesn't show which way it moves a threshold.", "threshold_shift_of_all_cells_V": {"mean": -0.104, "standard_error": 0.07, "cells": 127, "mean_from_the_stack_with_no_layer": 0.164}, "r2SCAN": {"vacuum_step_hafnia_less_silica_eV": -2.007, "slab_gap_eV": 2.901, "highest_filled_state_shares": {"O": 0.94, "Si": 0.04, "Hf": 0.0, "W": 0.0, "Lu": 0.02}, "lowest_empty_state_shares": {"O": 0.38, "Si": 0.0, "Hf": 0.08, "W": 0.52, "Lu": 0.02}, "threshold_shift_V": 0.419, "largest_force_left_eV_per_angstrom": 0.093, "dopants": {"Lu": {"effective_coordination_number": 4.59, "oxygen_bond_angstrom": 2.171, "share_of_its_oxygens_on_Si": 0.59, "share_of_its_oxygens_on_Hf": 0.33}, "W": {"effective_coordination_number": 4.68, "oxygen_bond_angstrom": 1.848, "share_of_its_oxygens_on_Si": 0.1, "share_of_its_oxygens_on_Hf": 0.5}}, "Si_O_Si_bridges": 42, "oxygens_on_one_Si": 12, "O_O_bonds": 0}, "structure_from_the_learned_potentials": {"cell_angstrom": [10.5, 10.5, 29.0], "elements": "O Si O O Si O O O O O O O Si Si O O Si Si O O Si O O O O O O Si Si O Si Si O Si Si Si O Si O O O Si Si O O O O O Si Si O O Si Si O O O O O O Si O O O O Si O O O O Si O O O O Hf O O Hf O O O O O O O Hf O O O O O O Hf O O O O Hf O O O Hf Hf O O Hf Hf O O O O O O O O Hf O Hf O Hf Hf O Hf O Hf O Hf O Hf Hf O Hf O O Hf O Hf Hf O O Hf O Hf W O O O O O O Lu Lu O O O O O W Lu Lu O O O Lu O Lu", "tags": "11101010001001110000010010011111101100010101111100010010000101001011001012222211221111222121212211221211112221111112122212222121211121212221121111111111111111111111111", "positions_angstrom": [[3.319, 5.956, 9.967], [5.098, 9.259, 11.764], [0.34, 3.385, 12.009], [10.174, 3.996, 5.012], [5.693, 3.026, 10.771], [6.128, 1.006, 5.49], [5.553, 1.705, 9.839], [4.032, 7.667, 8.114], [0.287, 7.834, 7.328], [8.171, 8.088, 7.678], [2.563, 2.808, 13.361], [9.475, 1.37, 5.404], [5.433, 10.312, 6.384], [3.529, 4.483, 9.341], [10.032, 8.847, 9.614], [0.267, 1.795, 14.136], [9.619, 8.668, 8.078], [2.504, 10.096, 6.646], [2.319, 4.42, 5.391], [2.261, 8.677, 5.844], [0.765, 8.012, 5.784], [6.833, 6.974, 9.702], [1.303, 0.606, 6.273], [10.314, 9.224, 5.173], [9.615, 9.87, 14.439], [5.412, 8.695, 6.067], [7.575, 3.194, 5.314], [2.318, 6.716, 10.988], [4.131, 3.263, 13.437], [7.197, 3.393, 11.167], [0.269, 0.375, 14.973], [1.197, 2.11, 12.828], [10.17, 4.068, 9.608], [4.936, 7.294, 6.809], [7.255, 7.354, 11.21], [0.885, 4.19, 10.666], [6.409, 2.52, 7.616], [6.594, 1.3, 8.678], [6.242, 6.45, 7.256], [2.277, 3.643, 10.032], [8.523, 5.543, 8.236], [7.746, 10.423, 11.048], [10.264, 0.127, 6.057], [7.786, 0.626, 9.562], [0.985, 5.767, 11.065], [4.728, 2.767, 12.021], [8.051, 6.193, 11.91], [7.854, 4.017, 16.496], [9.132, 2.937, 5.721], [0.816, 5.0, 5.644], [6.099, 10.469, 7.867], [4.362, 9.262, 10.306], [6.217, 2.586, 5.991], [9.75, 4.507, 8.11], [8.979, 5.936, 18.426], [9.269, 3.171, 7.325], [0.504, 5.069, 7.242], [4.152, 6.164, 5.933], [0.719, 6.55, 5.08], [8.034, 8.784, 11.164], [3.755, 4.588, 6.164], [5.807, 7.728, 11.977], [2.544, 9.824, 8.238], [3.454, 4.271, 7.727], [9.004, 0.534, 11.79], [7.463, 6.754, 8.249], [5.011, 4.162, 9.833], [7.19, 3.618, 14.015], [3.888, 0.28, 6.244], [4.923, 3.544, 5.665], [3.296, 8.707, 9.172], [9.679, 10.195, 7.52], [9.317, 9.416, 18.426], [2.722, 2.377, 21.968], [10.496, 2.369, 22.162], [4.126, 7.619, 22.458], [2.754, 0.62, 23.919], [8.006, 0.621, 23.919], [10.173, 4.158, 18.481], [1.083, 5.626, 18.795], [10.49, 5.866, 22.167], [8.0, 4.12, 23.933], [4.128, 9.124, 18.327], [7.013, 6.474, 16.691], [6.735, 9.685, 17.906], [4.34, 4.833, 13.7], [9.373, 4.116, 22.458], [2.75, 4.118, 23.928], [0.315, 0.614, 23.977], [1.431, 0.401, 19.765], [2.713, 5.863, 21.971], [5.265, 3.982, 16.398], [7.963, 5.863, 21.972], [7.663, 5.97, 19.925], [7.973, 2.379, 21.972], [10.496, 9.364, 22.159], [6.587, 0.557, 20.034], [3.905, 7.614, 20.421], [1.464, 2.368, 23.55], [8.003, 7.617, 23.923], [1.381, 7.651, 20.179], [5.561, 7.623, 23.988], [5.708, 7.96, 17.139], [10.327, 0.804, 18.591], [6.316, 2.269, 18.199], [9.101, 4.125, 20.3], [4.126, 4.12, 22.457], [6.715, 2.372, 23.555], [5.242, 9.368, 22.166], [4.45, 0.21, 16.452], [9.108, 0.69, 20.286], [1.015, 2.691, 18.798], [9.115, 7.644, 20.329], [3.577, 4.065, 20.226], [3.796, 2.26, 18.312], [0.311, 7.617, 23.983], [4.956, 3.97, 18.374], [5.566, 0.62, 23.98], [9.378, 7.615, 22.455], [5.559, 4.12, 23.986], [7.736, 9.366, 19.767], [4.132, 0.622, 22.454], [2.751, 7.616, 23.925], [6.71, 5.869, 23.558], [5.247, 2.372, 22.165], [7.643, 2.353, 19.802], [5.239, 5.871, 22.172], [2.676, 9.188, 19.792], [2.72, 9.367, 21.97], [2.824, 6.015, 19.824], [10.492, 7.557, 18.707], [6.515, 4.303, 19.701], [1.462, 9.364, 23.55], [8.746, 5.708, 14.449], [7.972, 9.367, 21.97], [2.603, 2.139, 19.885], [0.308, 4.115, 23.984], [9.383, 0.616, 22.452], [6.713, 9.368, 23.552], [3.922, 0.533, 20.236], [6.563, 8.889, 15.498], [1.459, 5.864, 23.554], [6.666, 7.593, 19.359], [5.156, 0.556, 18.406], [8.757, 5.895, 16.175], [2.805, 7.074, 12.453], [7.133, 1.264, 15.664], [1.326, 0.842, 11.864], [9.028, 2.372, 18.349], [4.157, 7.68, 15.793], [9.549, 7.548, 16.506], [4.396, 6.915, 13.736], [8.468, 9.617, 16.199], [1.466, 8.825, 17.988], [10.28, 0.628, 16.562], [2.101, 8.115, 10.144], [6.267, 10.428, 11.799], [4.967, 2.292, 14.501], [6.639, 3.035, 15.589], [2.839, 9.256, 16.398], [0.054, 9.735, 11.428], [10.202, 4.794, 16.56], [4.384, 9.391, 13.197], [4.189, 5.837, 18.35], [8.496, 4.285, 12.466], [1.724, 10.211, 14.967], [5.455, 0.135, 14.654]]}, "structure_after_r2SCAN": {"cell_angstrom": [10.5, 10.5, 29.0], "elements": "O Si O O Si O O O O O O O Si Si O O Si Si O O Si O O O O O O Si Si O Si Si O Si Si Si O Si O O O Si Si O O O O O Si Si O O Si Si O O O O O O Si O O O O Si O O O O Si O O O O Hf O O Hf O O O O O O O Hf O O O O O O Hf O O O O Hf O O O Hf Hf O O Hf Hf O O O O O O O O Hf O Hf O Hf Hf O Hf O Hf O Hf O Hf Hf O Hf O O Hf O Hf Hf O O Hf O Hf W O O O O O O Lu Lu O O O O O W Lu Lu O O O Lu O Lu", "tags": "11101010001001110000010010011111101100010101111100010010000101001011001012222211221111222121212211221211112221111112122212222121211121212221121111111111111111111111111", "positions_angstrom": [[3.339, 5.928, 9.958], [5.042, 9.229, 11.699], [0.436, 3.299, 11.933], [10.174, 3.996, 5.012], [5.704, 2.995, 10.664], [6.128, 1.006, 5.49], [5.485, 1.657, 9.783], [4.032, 7.667, 8.114], [0.287, 7.834, 7.328], [8.171, 8.088, 7.678], [2.63, 2.674, 13.299], [9.475, 1.37, 5.404], [5.433, 10.312, 6.384], [3.557, 4.47, 9.318], [9.978, 8.795, 9.638], [0.33, 1.702, 14.047], [9.619, 8.668, 8.078], [2.504, 10.096, 6.646], [2.319, 4.42, 5.391], [2.261, 8.677, 5.844], [0.765, 8.012, 5.784], [6.825, 7.036, 9.678], [1.303, 0.606, 6.273], [10.314, 9.224, 5.173], [9.964, 9.608, 13.976], [5.412, 8.695, 6.067], [7.575, 3.194, 5.314], [2.305, 6.683, 10.938], [4.192, 3.131, 13.355], [7.239, 3.32, 10.935], [0.442, 0.211, 14.707], [1.256, 2.028, 12.739], [10.161, 4.052, 9.617], [4.936, 7.294, 6.809], [7.28, 7.385, 11.17], [0.941, 4.138, 10.608], [6.409, 2.52, 7.616], [6.594, 1.3, 8.678], [6.242, 6.45, 7.256], [2.323, 3.594, 9.988], [8.523, 5.543, 8.236], [7.701, 10.474, 11.072], [10.264, 0.127, 6.057], [7.771, 0.638, 9.582], [0.992, 5.71, 11.02], [4.777, 2.712, 11.925], [8.048, 6.188, 11.826], [8.138, 3.801, 16.185], [9.132, 2.937, 5.721], [0.816, 5.0, 5.644], [6.099, 10.469, 7.867], [4.343, 9.264, 10.254], [6.217, 2.586, 5.991], [9.75, 4.507, 8.11], [9.074, 5.622, 18.014], [9.269, 3.171, 7.325], [0.504, 5.069, 7.242], [4.152, 6.164, 5.933], [0.719, 6.55, 5.08], [8.023, 8.838, 11.229], [3.755, 4.588, 6.164], [5.811, 7.727, 11.895], [2.544, 9.824, 8.238], [3.454, 4.271, 7.727], [8.909, 0.616, 11.857], [7.463, 6.754, 8.249], [5.05, 4.174, 9.781], [7.316, 3.501, 13.712], [3.888, 0.28, 6.244], [4.923, 3.544, 5.665], [3.27, 8.692, 9.143], [9.679, 10.195, 7.52], [9.464, 9.038, 18.079], [2.738, 2.012, 21.596], [10.512, 2.004, 21.791], [4.142, 7.254, 22.087], [2.77, 0.255, 23.548], [8.022, 0.256, 23.548], [10.22, 3.797, 18.058], [1.095, 5.239, 18.542], [10.506, 5.5, 21.796], [8.016, 3.755, 23.562], [4.299, 8.833, 17.996], [7.283, 6.32, 16.176], [6.944, 9.431, 17.52], [4.396, 4.691, 13.622], [9.389, 3.751, 22.087], [2.766, 3.752, 23.557], [0.332, 0.249, 23.606], [1.523, 0.035, 19.359], [2.73, 5.498, 21.599], [5.537, 3.872, 16.166], [7.98, 5.498, 21.601], [7.762, 5.632, 19.528], [7.989, 2.014, 21.601], [10.513, 8.999, 21.788], [6.667, 0.214, 19.683], [3.962, 7.239, 20.046], [1.48, 2.003, 23.179], [8.019, 7.252, 23.552], [1.439, 7.332, 19.84], [5.578, 7.258, 23.616], [5.954, 7.749, 16.727], [10.398, 0.464, 18.26], [6.407, 1.966, 17.841], [9.132, 3.795, 19.908], [4.142, 3.755, 22.086], [6.731, 2.006, 23.184], [5.259, 9.003, 21.795], [4.667, -0.096, 16.13], [9.173, 0.318, 19.921], [1.063, 2.338, 18.444], [9.162, 7.279, 19.967], [3.629, 3.692, 19.902], [3.872, 1.912, 17.947], [0.328, 7.252, 23.611], [5.0, 3.644, 18.046], [5.582, 0.255, 23.609], [9.394, 7.25, 22.084], [5.575, 3.755, 23.615], [7.843, 9.031, 19.379], [4.148, 0.257, 22.083], [2.767, 7.251, 23.554], [6.726, 5.504, 23.187], [5.263, 2.007, 21.794], [7.702, 2.034, 19.433], [5.256, 5.506, 21.8], [2.793, 8.83, 19.407], [2.737, 9.002, 21.598], [2.845, 5.639, 19.48], [10.614, 7.208, 18.359], [6.571, 3.993, 19.34], [1.479, 8.999, 23.179], [9.087, 5.421, 14.071], [7.989, 9.002, 21.599], [2.665, 1.788, 19.507], [0.325, 3.75, 23.613], [9.399, 0.251, 22.081], [6.729, 9.003, 23.181], [3.981, 0.196, 19.89], [6.768, 8.715, 15.066], [1.475, 5.499, 23.183], [6.777, 7.249, 18.87], [5.268, 0.249, 18.067], [9.018, 5.607, 15.793], [2.811, 6.99, 12.405], [7.355, 1.13, 15.296], [1.318, 0.735, 11.809], [9.087, 2.014, 17.996], [4.353, 7.413, 15.532], [9.846, 7.257, 16.124], [4.508, 6.74, 13.519], [8.734, 9.189, 15.775], [1.65, 8.418, 17.616], [10.286, 0.272, 16.234], [2.089, 8.067, 10.098], [6.204, 10.422, 11.815], [5.092, 2.163, 14.364], [6.835, 2.873, 15.281], [3.033, 8.994, 16.06], [-0.082, 9.682, 11.552], [10.49, 4.557, 16.204], [4.316, 9.308, 13.118], [4.123, 5.428, 17.991], [8.622, 4.218, 12.146], [1.934, 10.189, 14.81], [5.679, 0.002, 14.331]]}, "run_times": ["melt and quench of 2 cells with the learned potential PET-MAD, 64 runs (167 atoms): 3,317 to 6,830 s each on 4 vCPUs (AMD EPYC).", "r²SCAN relaxation, 128 runs (167 atoms): 148 to 882 s each on 16 vCPUs (AMD EPYC, Intel Xeon).", "HSE06 single point, 4 runs (167 atoms): 535 to 853 s each on 16 vCPUs (AMD EPYC, Intel Xeon)."]}